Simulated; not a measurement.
{"formula": "Y2AuIn", "space_group": "P4/mmm", "property": "electric field gradients and quadrupole couplings", "method": {"name": "r²SCAN", "program": "dft", "known_error": "These runs use's own PAW data, which differ from the ground state's."}, "notes": ["The gradients are for atoms at rest. Vzz is the tensor's principal value of largest size. A coupling is the size of eQVzz/h, for the isotope's tabulated quadrupole moment Q (Stone, IAEA, INDC(NDS)-0833, 2021).", "Spin–orbit coupling is left out, which can move the gradients at and beside Au and In. In our tests it moved some heavy elements' by next to nothing, and Bi's in Bi₂Se₃ by over half."], "caution": "Some of these results are doubtful; see the notes after them.", "values": {"sites": {"Y": {"Vzz_1e21_V_per_m2": 0.32, "asymmetry": 0.0}, "Au": {"Vzz_1e21_V_per_m2": 5.07, "asymmetry": 0.0, "Vzz_axis": "along c", "isotope": "197Au", "quadrupole_coupling_size_MHz": 67.0, "highest_NQR_line_MHz": 33.5}, "In": {"Vzz_1e21_V_per_m2": -7.67, "asymmetry": 0.0, "isotope": "115In", "quadrupole_coupling_size_MHz": 143, "highest_NQR_line_MHz": 23.9}}}, "structure": {"cell": {"a": 3.608, "c": 7.646}, "sites": [["Y", "2g", 0, 0, 0.231], ["Au", "1c", 0.5, 0.5, 0], ["In", "1d", 0.5, 0.5, 0.5]], "relaxed_in": "r²SCAN", "starting_structure": "a calculated one from the Alexandria database"}, "ground_state": {"method": "r²SCAN", "program": "dft", "energy_above_hull_meV_per_atom": 27, "magnetic_order": "none"}, "notes_on_the_results": {"notes": ["By Löwdin's projections in the DFT code, Au's d orbitals hold 9.59 electrons, and dxy + dx²−y² − (dxz + dyz)/2 − dz² is −0.01, with z along the axis of Vzz. These counts move charge from anions to cations, so they compare only between sites with like neighbours, and to about 0.03 electron. A positive imbalance makes Vzz more positive, but uneven p orbitals, which aren't counted, often outweigh it.", "The gradient at Au is less sure than the known error says. Those of linear gold(I) were 11 to 38% too small, and those of square-planar gold(III) up to 1.9 mm/s off, most of all where the measured one is near zero.", "At Y and In, a coarser mesh of k-points may change the gradient by up to a quarter, or by 0.04 × 10²¹ V/m² where it is small."]}, "run_times": {"this_property": ["r²SCAN single point with electric field gradients (4 atoms, 9,680 k-points): 2.1 min on 4 vCPUs (Intel Xeon).", "r²SCAN single point with electric field gradients on a coarser k-mesh as a check (4 atoms, 4,046 k-points): 53 s on 4 vCPUs (Intel Xeon).", "r²SCAN single point (4 atoms, 1,944 k-points): 18 s on 4 vCPUs (AMD EPYC).", "Together these used 13 vCPU-minutes."]}}